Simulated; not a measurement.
{"series": "Core levels after a step on TiN(111), with a full layer of NH in the places of the next N: MCl₃ binds at N–H and loses Cl as HCl", "what_changes": "the central atom M", "about": "These values are gathered from the members' own records, and the series may have further members that aren't given here. A pair of members is compared in the methods that have both. The methods disagree on it if two put it in opposite orders, each by more than any stated margin, and it's otherwise too close to tell if one is within that margin. Signs are counted likewise. A percentage is null where the mean size is within the margin. Agreement between methods doesn't show that they're right.", "quantities": [{"quantity": "Cl 2p3/2 binding energy from the Fermi level, in eV", "methods_and_checks": ["Plane-wave PAW DFT in VASP 6.6.1, as the difference of total energies with and without a core hole, corrected on a surface for the hole's periodic images. Each functional takes the same structure, which r²SCAN+rVV10 in our DFT code relaxed, mostly from a learned potential's proposal. Each element's binding energies are tied to one measured line, so the functionals' agreement on their size shows little, and it's their changes between members that test them. The runs have a frozen core, and on our test molecules r²SCAN's 2p shifts of Al, Si, P and S were on average 6 to 7% larger than all-electron PySCF's, by up to 0.6 eV, and some metals' were off by as large a share or more. A small shift whose initial- and final-state parts nearly cancel can be off by a larger one. A member with unlike atoms of an element gives the sort that its note names. Unless the quantity names an element, that atom can be of another element from one member to the next, as the one that binds comes first. Outside metals each face has its own zero, its vacuum level, so a change of binding energy between faces includes that of their potentials, and spectra wouldn't show it as it stands. Members can differ in their site and coverage, and their own records have the known errors."], "members": [{"member": "Al (monomer)", "note": "2p3/2 of Cl in AlCl2, bonded to Al; its sort is unchecked against measurements", "r²SCAN": 199.21, "RPBE": 199.15, "PBEsol": 199.16}, {"member": "B", "note": "2p3/2 of Cl in BCl2, bonded to B; its own record has a doubt; its sort is unchecked against measurements. With a hole in every cell the work function is under 2 eV, so the species probably draws too many electrons.", "r²SCAN": 200.28, "RPBE": 200.16, "PBEsol": 200.17}], "agreement": {"margin": 0.1, "all methods": {"on_each_member's_sign": {"agree": 2, "disagree": 0}, "on_each_pair's_order": {"agree": 1, "disagree": 0}}, "RPBE against r²SCAN": {"on_each_member's_sign": {"agree": 2, "disagree": 0}, "on_each_pair's_order": {"agree": 1, "disagree": 0}, "mean_difference": -0.09, "mean_absolute_difference_as_percent_of_the_mean_size": 0.0, "mean_absolute_difference_in_changes_between_members_as_percent_of_their_mean_size": 5.6}, "PBEsol against r²SCAN": {"on_each_member's_sign": {"agree": 2, "disagree": 0}, "on_each_pair's_order": {"agree": 1, "disagree": 0}, "mean_difference": -0.08, "mean_absolute_difference_as_percent_of_the_mean_size": 0.0, "mean_absolute_difference_in_changes_between_members_as_percent_of_their_mean_size": 5.6}}}, {"quantity": "shift from the substrate's own line, of a surface atom that the species has changed, in eV", "methods_and_checks": ["Plane-wave PAW DFT in VASP 6.6.1, as the difference of total energies with and without a core hole, corrected on a surface for the hole's periodic images. Each functional takes the same structure, which r²SCAN+rVV10 in our DFT code relaxed, mostly from a learned potential's proposal. Each element's binding energies are tied to one measured line, so the functionals' agreement on their size shows little, and it's their changes between members that test them. The runs have a frozen core, and on our test molecules r²SCAN's 2p shifts of Al, Si, P and S were on average 6 to 7% larger than all-electron PySCF's, by up to 0.6 eV, and some metals' were off by as large a share or more. A small shift whose initial- and final-state parts nearly cancel can be off by a larger one. A member with unlike atoms of an element gives the sort that its note names. Unless the quantity names an element, that atom can be of another element from one member to the next, as the one that binds comes first. Outside metals each face has its own zero, its vacuum level, so a change of binding energy between faces includes that of their potentials, and spectra wouldn't show it as it stands. Members can differ in their site and coverage, and their own records have the known errors."], "members": [{"member": "Al (monomer)", "note": "1s of surface N bonded to 3 Ti, and to Al of the species; its sort is unchecked against measurements", "r²SCAN": -1.24, "RPBE": -1.25, "PBEsol": -1.26}, {"member": "B", "note": "1s of surface N bonded to 3 Ti, and to B of the species; its sort is unchecked against measurements", "r²SCAN": -0.44, "RPBE": -0.49, "PBEsol": -0.51}], "agreement": {"margin": 0.1, "all methods": {"on_each_member's_sign": {"agree": 2, "disagree": 0}, "on_each_pair's_order": {"agree": 1, "disagree": 0}}, "RPBE against r²SCAN": {"on_each_member's_sign": {"agree": 2, "disagree": 0}, "on_each_pair's_order": {"agree": 1, "disagree": 0}, "mean_difference": -0.03, "mean_absolute_difference_as_percent_of_the_mean_size": 3.6, "mean_absolute_difference_in_changes_between_members_as_percent_of_their_mean_size": 5.0}, "PBEsol against r²SCAN": {"on_each_member's_sign": {"agree": 2, "disagree": 0}, "on_each_pair's_order": {"agree": 1, "disagree": 0}, "mean_difference": -0.045, "mean_absolute_difference_as_percent_of_the_mean_size": 5.4, "mean_absolute_difference_in_changes_between_members_as_percent_of_their_mean_size": 6.2}}}]}